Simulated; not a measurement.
{"formula": "VPd4Pt4", "space_group": "I4/mmm", "property": "orbital make-up of the electronic states", "method": {"name": "r²SCAN, with Löwdin's projections of the states", "program": "our DFT code", "known_error": "In our tests on 61 crystals, our DFT code and VASP agreed within 0.05 eV on a centre and 1 point on a share nine times in ten, but another choice of orbitals often changes a share by 10 to 60% of itself, and typically moves a centre by 0.1 eV, or by 0.3 for an early metal's d and 0.7 for a metal's p."}, "notes": ["Our DFT code projects the states on free atoms' orbitals, made orthogonal by Löwdin's method, and our own script averages over energy, so counts and shares are approximate.", "A shell's centre is the mean energy of the middle 80% of its filled states, over all its element's atoms, and its marks are the means around their 10% and 90% points. Its count includes its share of the bonds, so a formally empty shell has one too.", "Energies are from the Fermi level, and states are counted down to −12 eV, or −17 for V 3d. A shell may have gaps between its marks, so its centre is a mean and needn't be a level. Weight in a distant band can pull a mark far out, and the centre too.", "Densities of states are of both spins, and are converged to about 5%, except beside narrow peaks and in dips. Those at the Fermi level are averaged over about 0.1 eV, so beside a steep edge they take in its tail.", "The rest of the states lies in shells that aren't named, such as most elements' outer s, or in no orbital, as between the atoms. Most metals' empty p shells aren't projected on, so their neighbours' counts and shares take in part of that weight.", "These states are calculated without spin–orbit coupling, which would split Pt 5d."], "structure": {"cell": {"a": 8.282, "c": 3.884}, "sites": [["V", "2a", 0, 0, 0], ["Pd", "8i", 0.3288, 0, 0], ["Pt", "8h", 0.3387, 0.3387, 0]], "relaxed_in": "r²SCAN", "starting_structure": "a calculated one, made by putting other elements into a structure from the Materials Project or the Crystallography Open Database and relaxing it with the learned potential PET-OMat"}, "values": {"filled_shells": {"V 3d": {"electrons_per_atom": 3.7, "centre_eV": -2.69, "lower_mark_eV": -5.6, "upper_mark_eV": -0.7}, "Pd 4d": {"electrons_per_atom": 9.2, "centre_eV": -3.0, "lower_mark_eV": -5.4, "upper_mark_eV": -0.9}, "Pt 5d": {"electrons_per_atom": 8.9, "centre_eV": -3.5, "lower_mark_eV": -5.8, "upper_mark_eV": -0.8}}, "states_at_the_fermi_level_per_eV_per_atom": 1.17, "mean_states_per_eV_per_atom_in_ranges_from_the_fermi_level": {"−1.5 to 0 eV": 1.19, "−0.3 to 0 eV": 1.15, "0 to 0.3 eV": 0.94, "0 to 1.5 eV": 0.87}, "shares_at_the_fermi_level_percent": {"Pt 5d": 44, "Pd 4d": 40, "V 3d": 9, "the rest": 7}, "states_at_the_fermi_level_per_eV_per_atom_of_its_element": {"V 3d": 0.96, "Pd 4d": 1.05, "Pt 5d": 1.16}}, "ground_state": {"method": "r²SCAN", "program": "our DFT code", "energy_above_hull_meV_per_atom": 10, "magnetic_order": "none"}, "notes_on_the_results": {"notes": ["Within 1.5 eV of the Fermi level the density of states, per eV and atom and averaged over about 0.1 eV, is highest (1.73) at +0.60 eV. It stays above half of that from +0.38 to +0.88 eV. Within 1.5 eV of the Fermi level it is lowest (0.33) at the upper end of that range."]}, "run_times": {"this_property": ["Our DFT code, r²SCAN single point with density of states (9 atoms, 10×10×10 k-mesh, 19×19×19 k-mesh for the density of states): 39 s on 16 vCPUs (AMD EPYC)."]}}